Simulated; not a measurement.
{"material": "amorphous Hf₆₅Al₃₅ oxynitride with 50% N", "nominal_atomic_percent": {"Al": 14.23, "Hf": 26.42, "N": 29.67, "O": 29.67}, "how_its_cells_were_made": "The learned potential PET-MAD-S 1.6 cooled 6 melts of about 101 atoms (starting temperature 4300 to 4400 K) at 95 to 97 K/ps, with its pressure corrected to DFT's, to 45% of their starting temperature, and then to 300 K in a few ps. VASP, in r²SCAN+rVV10 without spin, then relaxed each glass's atoms and volume at 0 K. Springs kept the hot anions from pairing. So fast a quench leaves more disorder than a real glass has, and the composition may really crystallise or unmix.", "cell": "Number 3 of 6. One cell's values scatter about the glass's.", "atoms_in_the_cell": {"Al": 15, "Hf": 25, "N": 29, "O": 29}, "structure": {"method": "A learned potential's quench, last relaxed in r²SCAN+rVV10 by our DFT code.", "cubic_cell_side_angstrom": 10.642, "positions_angstrom": {"Al": [[8.71, 2.81, 4.93], [10.33, 1.56, 3.05], [10.6, 9.64, 2.92], [9.12, 10.54, 5.48], [4.07, 1.69, 8.25], [1.6, 2.71, 7.22], [2.59, 9.13, 4.11], [9.38, 1.17, 0.45], [2.57, 9.51, 1.5], [1.11, 0.49, 5.78], [3.33, 4.18, 9.64], [6.47, 4.36, 9.11], [3.55, 9.58, 6.81], [0.24, 5.12, 8.66], [2.34, 5.64, 6.19]], "Hf": [[4.98, 3.85, 2.39], [8.08, 8.01, 6.26], [8.41, 4.38, 0.91], [1.54, 3.88, 3.87], [5.82, 3.89, 5.75], [5.61, 6.79, 0.68], [8.64, 6.88, 9.44], [10.47, 6.7, 3.27], [6.19, 1.92, 10.51], [9.2, 1.92, 8.06], [5.68, 8.67, 4.18], [9.9, 5.15, 6.03], [2.86, 7.46, 9.35], [0.7, 8.19, 7.13], [2.96, 6.8, 2.35], [6.49, 0.64, 6.19], [1.36, 0.29, 9.09], [3.96, 1.39, 4.72], [0.86, 4.15, 0.8], [7.72, 8.91, 1.59], [2.8, 1.71, 1.81], [6.83, 1.4, 2.71], [5.18, 6.64, 7.19], [7.5, 5.91, 3.91], [5.95, 9.45, 8.98]], "N": [[7.9, 4.35, 5.4], [9.98, 6.56, 7.72], [6.3, 7.16, 5.52], [6.82, 3.22, 1.51], [8.46, 1.51, 6.18], [1.34, 8.9, 8.88], [3.41, 3.04, 3.48], [9.01, 5.43, 2.54], [5.04, 2.15, 6.73], [4.77, 10.15, 5.51], [5.95, 2.06, 4.35], [7.13, 5.66, 10.27], [1.38, 8.51, 2.7], [1.03, 5.87, 4.91], [7.54, 9.66, 5.17], [3.38, 8.02, 0.66], [2.64, 2.72, 8.69], [0.45, 1.26, 7.35], [9.13, 6.8, 4.97], [4.36, 5.54, 1.56], [1.94, 9.43, 5.83], [6.64, 7.35, 2.41], [3.02, 0.05, 3.09], [1.33, 5.41, 2.34], [9.78, 2.94, 0.53], [4.39, 8.46, 8.08], [3.84, 7.8, 3.89], [10.57, 0.24, 4.36], [1.0, 2.61, 2.41]], "O": [[6.2, 8.72, 0.11], [7.66, 0.63, 0.65], [3.04, 0.28, 7.83], [2.35, 6.94, 7.33], [2.18, 2.01, 5.6], [4.27, 5.91, 9.2], [9.96, 0.64, 9.55], [5.05, 3.46, 9.68], [9.77, 3.82, 7.94], [7.15, 0.01, 7.99], [6.3, 4.97, 7.51], [1.28, 4.48, 7.07], [8.86, 8.33, 10.64], [5.03, 0.64, 9.45], [9.73, 9.33, 6.65], [9.32, 8.47, 2.79], [5.72, 4.83, 3.93], [1.76, 5.3, 9.69], [10.42, 3.34, 4.91], [6.44, 10.07, 2.72], [9.95, 5.44, 10.25], [2.14, 0.24, 0.41], [7.13, 7.74, 8.16], [4.06, 5.22, 6.15], [10.11, 0.27, 1.78], [2.78, 3.43, 0.59], [7.5, 2.85, 9.21], [8.65, 2.02, 3.34], [4.89, 1.7, 1.51]]}}, "density": {"method": "The volume that VASP's r²SCAN+rVV10 gave after the learned potential's quench.", "known_error": "It was 4% from the measured density (root mean square) in 45 oxide glasses and dense films.", "g_per_cm3": 7.9}, "thermal_conductivity": {"method": "Calculated by the harmonic theory of Allen and Feldman, in r²SCAN+rVV10 without spin, by our plane-wave PAW DFT code. That relaxed the cell's atoms again at its volume, to 0.003 eV/Å, and found its force constants by perturbation theory, at 500 eV and Γ. They were interpolated to 4×4×4 wavevectors, with the long-ranged forces of the Born charges. A mode's diffusivity sums its couplings to the others by the heat flux, and we gave that sum's delta function a Gaussian's standard deviation of 1.3 meV, which is four spacings of the lower half of the modes. The modes have Bose–Einstein statistics, and the structure is frozen at every temperature. Anharmonicity, the long free paths of sound waves, any electrons' heat and a film's interfaces are left out.", "known_error": "It usually reads low, and it failed its check on films. For about 55 bulk oxide glasses at room temperature, it gave a median 0.8 of the measured value, and 0.65 to 1.1 for eight in ten. About a quarter of those were measured as diffusivities, which we multiplied by our own heat capacities. For 19 oxide and nitride films the median was 0.8 too, but that range was 0.5 to 1.6, and it predicted the changes between one laboratory's films no better than assuming none. In–Zn and In–Ga–Zn oxides read 0.45 to 0.75, and no oxide of Hf or Zr could be checked. Other temperatures are nearly unchecked, and the cold values can be much lower still, as Si₃N₄'s was at 100 K.", "at_300_k_w_per_m_k": 0.755, "along_x_y_and_z_at_300_k_w_per_m_k": [0.801, 0.735, 0.728], "by_temperature_w_per_m_k": {"100 K": 0.341, "150 K": 0.478, "200 K": 0.593, "250 K": 0.685, "300 K": 0.755, "400 K": 0.847, "500 K": 0.901, "600 K": 0.934}}, "dielectric_response": {"method": "Perturbation theory in r²SCAN+rVV10 by our DFT code, on a shifted 2×2×2 mesh, with the ions' part from the harmonic modes at Γ. One soft mode can dominate that part in a cell.", "known_error": "These weren't themselves checked against measurements. In 356 oxide cells both constants were a median 2% above those of a method in VASP, whose static constant erred by about 25% against measured oxides. That one was 1.6 to 1.8 times too high for five of nine films with much La or Zr, and only 0.4 to 0.6 of the four highest measured constants, those of Nb₂O₅, SrTa₂O₆, LaLuO₃ and a bismuth borate.", "electronic_dielectric_constant": 5.16, "static_dielectric_constant": 20.9, "mean_born_charges_e": {"Al": 2.88, "Hf": 4.69, "N": -3.03, "O": -2.51}}, "run_times": ["r²SCAN+rVV10 relaxation, perturbation theory with a field and Allen–Feldman sums in our DFT code (98 atoms): 556 s on 16 vCPUs (AMD EPYC)."]}